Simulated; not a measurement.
{"film": "amorphous Ga–Zn oxide (Ga:Zn = 1:2)", "defect": "an oxygen vacancy", "method": "Plane-wave PAW DFT in VASP 6.6.1, with the potentials In_d, Ga_d_GW, Zn, O and H, at 450 eV, in a periodic amorphous cell of about 72 metal atoms, made self-consistent at the one k-point (¼, ¼, ¼). Each run begins with a rough one in PBEsol, which in a charged cell gives a BRMIX warning, as it starts from neutral atoms. Every run is a single point at a structure that r²SCAN relaxed in our DFT code, in a cell that a learned potential had quenched. A defect's structure is a minimum from a search about one site. It needn't be the lowest there, nor its charge the stable one. The cell has one defect for about 100 O, and a uniform background cancels any charge. Its O are matched to the perfect film's by the least movement, which also names any vacant site, and a distance from the defect is from the nearest of that site and its H. r²SCAN and LAK are meta-GGAs, and HSE06 is a screened hybrid. A shift is a core electron's binding energy, as XPS sees it, less its element's mean in the perfect cell. An initial-state shift has no hole, and is that of the depth of r²SCAN's 1s level, for the metals too. A shift with the hole comes from the cost in total energy of taking an electron from one atom's O 1s, In 3d, Ga 2p or Zn 2p shell and out of the cell, while the valence electrons relax, without spin, and the atoms and the other core electrons are held. That cost less the 1s level's depth is set against its mean over eight O, or two atoms of that metal, drawn at random from the perfect cell, and the difference is added to the initial-state shift. A defect's cell is aligned with the perfect one on the levels of the half of the atoms that lie furthest from the defect. The atoms described are any hydroxyl's O, the nearest metal to any H on metal and, where electrons are trapped, the nearby metal or pair of metals whose spheres gain most s electrons in r²SCAN. Beside an H, those must also match the metals that hold the electrons in our DFT code. If that leaves no O or no metal, the most changed one is added, which is that within 4 Å whose 1s level the defect moves most, up or down. In, Ga and Zn count as bonded to O within 2.65, 2.35 and 2.5 Å, and to H within 2.45, 2.2 and 2.25, and H to O within 1.3.", "film's_making": "The film is modelled by 7 cubic, periodic and stoichiometric cells of 156 atoms, with no surface and no hydrogen of their own. A learned potential cooled each from a melt, at 30 K/ps from 1,900 to 700 K, at no pressure. Most compositions were cooled more slowly, but those like this one then tend to crystallise. 1 more of this film's cells was dropped for beginning to crystallise. r²SCAN relaxed the cells to zero pressure, though a cube keeps a shear stress of about 1 GPa, and aged them: it put a vacancy (neutral, and +2) or a proton at each O, or a hydride beside each metal atom, relaxed, undid that and relaxed again, and kept any form that was over 0.04 eV lower with no O–O or metal–metal bond. A wider search can still find lower ones. A sputtered or ALD film isn't made so, and its structure may differ.", "known_errors": "An initial-state shift can have the wrong sign beside a defect: in our first 450 or so defects, r²SCAN's hole added 0.4 to 1.0 eV at a hydroxyl, and took 0.3 to 1.0 eV from a metal with trapped electrons, 0.2 ± 0.1 from a hydride's metal and 0.1 ± 0.2 from an O beside a vacancy. Beside a charged defect that was alone, with no free carriers, the shifts would be roughly 0.2 eV higher for each positive charge and lower for each negative one, which can be 100% of them, and that isn't added. The few drawn atoms leave the zero of the shifts with a hole unsure by about 0.04 eV, or 8% of a shift of 0.5 eV. In five defects' cells, a cutoff of 600 eV or four k-points moved r²SCAN's shifts by at most 0.01 eV, or 2% of their mean size. Between gases, such shifts were within about 5% of those of PySCF with all electrons, though each metal had only two or three gases. No larger cell was tried, and no second code has repeated a film.", "lab_check": "Against hydroxyls' measured O 1s shifts in eight crystalline hydroxides and oxyhydroxides, r²SCAN's were 14% (0.16 eV) off on average, mostly too small, which passes our bar of 25%. LAK's and HSE06's were 12% off. In amorphous InGaZnO₄, ZnGa₂O₄ and ZnAl₂O₄, seven separations of O 1s from a metal's line, less the same in that metal's own oxide, were 92% (0.23 eV) off in r²SCAN, which misses that bar, though the sources themselves scatter by 0.1 to 0.3 eV. The shifts of metal–metal bonds in GaSe and InSe had the right sign and were 33% too small, but are too few for a test. No shift at a vacancy or a hydride was checked.", "series": "XPS shifts: oxygen vacancies in amorphous Ga–Zn oxide (Ga:Zn = 1:2)", "cell": {"name": "cell 1, site 154", "atoms_with_no_defect": "Ga24 Zn48 O84", "side_Å": 12.56, "film's_density_g/cm³": 5.14}, "charge": "0", "metals_about_the_vacant_site_in_the_perfect_film": "Ga2Zn", "atoms_within_4_Å_of_the_defect_or_described_below,_by_their_numbers_in_this_cell,_xyz_in_Å": "the vacant site: 0.00 0.00 0.00; Ga 14: 1.26 0.33 0.87; Ga 20: -1.29 0.47 0.81; O 146: 1.02 -1.92 0.95; O 81: -2.85 -0.08 -0.11; O 107: -1.47 -0.42 2.48; O 76: 1.72 2.30 0.55; Zn 50: -0.80 -2.20 1.76; O 142: -1.64 2.31 1.03; O 127: 1.57 0.00 2.73; O 89: 3.13 0.22 0.24; O 141: 2.19 -1.25 -2.04; Zn 54: 1.41 0.20 -3.07; Zn 34: 1.97 -2.74 -0.42; Ga 13: -2.85 -1.89 -0.60; Zn 31: 0.06 3.36 0.93; Zn 68: 2.85 1.85 -1.01; O 122: 1.53 2.08 -2.49; Zn 28: -2.19 2.91 -0.78; O 126: -1.88 -2.61 -1.95; Zn 35: 2.32 -1.93 2.39; O 119: -2.48 -2.85 0.93; Zn 69: -0.93 -1.76 -3.36; O 79: -1.88 2.27 -2.59", "about_this_form": ["The film doesn't go back once this defect is undone, so its changes include a lasting rearrangement."], "atoms": [{"line": "O 1s of atom 126", "is": "the most changed O within 4 Å", "neighbours_(and_how_many_O_each_metal_has)": "Ga at 1.81 Å (4 O), Zn at 1.91 Å (4 O), Zn at 1.93 Å (4 O)", "from_the_defect_Å": 3.76, "in_the_perfect_film": "Ga at 1.87 Å (4 O), Zn at 1.99 Å (4 O), Zn at 2.12 Å (4 O), Zn at 2.16 Å (4 O)", "moved_from_there_Å": 0.45, "initial-state_shift_in_r²SCAN_eV": 0.04, "of_which_the_change_from_the_perfect_film_eV": -1.0, "shift_with_the_hole_eV": {"r²SCAN": 0.14, "LAK": 0.15, "HSE06": 0.11}}, {"line": "Ga 2p of atom 20", "is": "a metal with a share of the trapped electrons", "neighbours": "O at 1.88, 1.89 and 1.90 Å; nearest metal Ga at 2.56 Å", "from_the_defect_Å": 1.6, "in_the_perfect_film": "O at 1.84, 1.84, 1.85 and 1.87 Å; nearest metal Zn at 2.99 Å", "moved_from_there_Å": 0.28, "s_electrons_gained_in_r²SCAN": 0.09, "initial-state_shift_in_r²SCAN_eV": 0.27, "of_which_the_change_from_the_perfect_film_eV": -0.06, "shift_with_the_hole_eV": {"r²SCAN": -0.19, "LAK": -0.22, "HSE06": -0.21}}, {"line": "Ga 2p of atom 14", "is": "a metal with a share of the trapped electrons", "neighbours": "O at 1.91, 1.98, 2.05 and 2.27 Å; nearest metal Ga at 2.56 Å", "from_the_defect_Å": 1.57, "in_the_perfect_film": "O at 1.80, 1.86, 1.87 and 1.91 Å; nearest metal Zn at 2.82 Å", "moved_from_there_Å": 0.36, "s_electrons_gained_in_r²SCAN": 0.07, "initial-state_shift_in_r²SCAN_eV": 0.55, "of_which_the_change_from_the_perfect_film_eV": 0.14, "shift_with_the_hole_eV": {"r²SCAN": 0.07, "LAK": 0.09, "HSE06": 0.05}}], "other_atoms_within_4_Å": {"columns": "the atom (and its neighbours), its distance from the defect in Å, its initial-state shift in r²SCAN, and the change in that from the perfect film, in eV", "rows": ["O 146 (GaZn3, was Zn4) 2.38 0.47 0.43", "O 81 (Ga3) 2.86 0.09 -0.34", "O 107 (GaZn3) 2.91 0.22 -0.11", "O 76 (GaZn3) 2.92 0.26 -0.42", "Zn 50 (4 O) 2.93 0.14 0.03", "O 142 (GaZn3) 3.01 0.54 -0.37", "O 127 (Ga2Zn2, was Ga2Zn) 3.15 0.26 0.16", "O 89 (GaZn3) 3.15 0.50 -0.17", "O 141 (GaZn3) 3.25 0.08 -0.47", "Zn 54 (4 O) 3.39 0.09 0.04", "Zn 34 (4 O) 3.40 0.90 0.20", "Ga 13 (4 O) 3.47 -0.15 -0.41", "Zn 31 (4 O) 3.49 0.10 -0.20", "Zn 68 (4 O) 3.54 0.55 -0.14", "O 122 (Zn4) 3.58 0.06 -0.04", "Zn 28 (4 O) 3.72 0.27 -0.10", "Zn 35 (4 O, was 5 O) 3.85 0.44 0.12", "O 119 (GaZn2) 3.90 -0.06 -0.06", "Zn 69 (4 O) 3.91 -0.16 -0.30", "O 79 (Zn4) 3.92 -0.43 -0.23"]}, "initial-state_shifts_in_r²SCAN_of_the_cell's_83_O": {"mean_change_from_the_perfect_film_of_the_12_within_4_Å_eV": -0.22, "greatest_eV": {"here": 0.84, "at_the_same_sites_in_the_perfect_film": 1.04}, "number_over_+0.8_eV": {"here": 1, "at_the_same_sites_in_the_perfect_film": 3}}, "mean_seconds_for_one_hole_on_16_vCPUs,_with_the_last_two_starting_from_r²SCAN's_orbitals": {"the start in PBEsol": 174, "r²SCAN": 236, "LAK": 253, "HSE06": 2203}, "run_times": ["r²SCAN ground state, with core levels and field gradients, in VASP, 2 runs (155 to 156 atoms): 458 to 547 s each on 16 vCPUs (AMD EPYC).", "single points with a core hole in r²SCAN, then LAK, then HSE06, in VASP, 3 runs (155 atoms): 2,255 to 3,587 s each on 16 vCPUs (AMD EPYC, Intel Xeon).", "LAK ground state, with core levels and field gradients, in VASP (155 atoms): 690 s on 16 vCPUs (AMD EPYC).", "HSE06 ground state, with core levels and field gradients, in VASP (155 atoms): 2,942 s on 16 vCPUs (Intel Xeon)."]}